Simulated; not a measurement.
{"formula": "Cs2NaFeCl6", "space_group": "Fm-3m", "property": "relaxed structure and ground state", "method": {"name": "r²SCAN+D3", "program": "dft", "in_general": "The crystal is relaxed with density functional theory in a plane-wave PAW code, using r²SCAN+D3, with spin. That is r²SCAN, a meta-GGA functional, with the D3(BJ) correction for dispersion forces. DFT starts from a learned potential's guess (PET-MAD or PET-OMat) where that lies near the starting structure, and from the starting structure too where the guess goes far. A few collinear magnetic orders are tried wherever a moment survives, and the relaxation keeps the starting symmetry unless such an order lowers it. All this is at 0 K, for perfectly ordered crystals, without zero-point energy, spin–orbit coupling or a Hubbard U. D3 adds an attraction between pairs of atoms, whose strength goes by their elements and their numbers of neighbours. It is used with Becke–Johnson damping and without its three-body term. D4 has one, but its pair terms differ too, since they depend on charges and have other fitted numbers. In the binding between layers, chains or molecules, that difference outweighed the triples in about half of 38 crystals that we compared. For some elements the pairs' strength can change abruptly with the number of neighbours, which put steps of up to 75 meV per atom in the energies of their measured crystals as we scaled the cells. Such steps turned up with Cr, Mn, Fe, Co, Ni, Ge, Mo, Tc, Ru, Pd, In, Sn, W, Re, Tl and Pb, though seldom with some of them."}, "notes": ["The dispersion term of r²SCAN+D3 can change abruptly with an atom's number of neighbours. As we scaled measured crystals' cells, this put steps of up to 43 meV per atom in the energies of some with Fe. We didn't check this crystal or its elements' references for such a step. One could make its cell and energy wrong."], "structure": {"cell": {"a": 10.284}, "sites": [["Cs", "8c", 0.25, 0.25, 0.25], ["Na", "4a", 0, 0, 0], ["Fe", "4b", 0.5, 0.5, 0.5], ["Cl", "24e", 0.267, 0, 0]], "relaxed_in": "r²SCAN+D3", "starting_structure": "a measured one from the Crystallography Open Database", "before_relaxation": {"space_group": "Fm-3m", "cell": {"a": 10.34}, "sites": [["Cs", "8c", 0.25, 0.25, 0.25], ["Na", "4a", 0, 0, 0], ["Fe", "4b", 0.5, 0.5, 0.5], ["Cl", "24e", 0.2696, 0, 0]]}}, "values": {"volume_Å3_per_atom": 27.19, "density_g_per_cm3": 3.4, "formation_energy_eV_per_atom": -1.909, "band_gap_eV": 1.67, "least_direct_gap_eV": 1.67, "magnetic_order": "antiferromagnetic", "net_spin_moment_μB_per_formula_unit": 0.0, "largest_atomic_spin_moment_μB": 4.0}, "measured": ["Measured at 300 K: a = 10.340 Å (Wei et al., Journal of Materials Chemistry C, 2017; COD 7236989). The relaxed volume is 1.6% smaller. In the measured cell, the relaxed fractional coordinates put every atom within 0.03 Å of its measured place."], "notes_on_the_results": {"notes": ["Relaxed Cs₂NaFeCl₆: space group Fm-3m, 10 atoms in the primitive cell, 27.19 Å³ per atom, 3.40 g/cm³", "Neighbours: Cs has 12 Cl at 3.64 Å [CsCl₁₂ cuboctahedron]. Na has 6 Cl at 2.75 Å [NaCl₆ octahedron]. Fe has 6 Cl at 2.40 Å [FeCl₆ octahedron]. Cl has 1 Fe at 2.40 Å, 1 Na at 2.75 Å and 4 Cs at 3.64 Å.", "Formation energy: −1.909 eV per atom, from bcc Cs (space group Im-3m), bcc Na (space group Im-3m), ferromagnetic bcc Fe (space group Im-3m) and Cl₂ molecules.", "Magnetism: antiferromagnetic, with no net moment. Spins are opposed in 2/3 of the Fe–Fe pairs at 7.27 Å and in none at 10.28 Å. The spins form alternating (100) layers, 5.1 Å apart. The moments within atomic spheres, whose radii are about 0.4 of each atom's shortest bond and so grow with it, are Fe ±4.00, Cl ±0.11 μB.", "This is the lowest state found from four collinear starts. On the structure relaxed from parallel spins, rougher runs with fewer k-points give the states these energies in meV per Fe, by the share of Fe–Fe pairs that are opposed: this order (2/3 at 7.27 Å), −6.5; half at 7.27 Å, −5.1; parallel, 0; no moments, +2314. With the full k-points, and relaxed only where that promised a gain, this state lies 6.5 meV per Fe below parallel spins. This order promised next to none, so its structure is the one to which the parallel start relaxed. In the list, the state at +2314 is a metal.", "Band gap (r²SCAN+D3): 1.67 eV, direct. That is in the zone of the magnetic cell, which is twice as large as the crystal's primitive cell and folds its bands."]}, "run_times": {"this_calculation": ["r²SCAN+D3 single point, 8 runs: from 6 s (10 atoms, 3×3×3 k-mesh, light settings) to 16 s (10 atoms, 5×5×5 k-mesh, spin-polarised) on 4 vCPUs, summing to 85 s.", "r²SCAN+D3 single point (20 atoms, 108 k-points, spin-polarised): 24 s on 16 vCPUs (Intel Xeon).", "r²SCAN+D3 relaxation (10 atoms, 3×3×3 k-mesh, spin-polarised, 5 steps): 14 s on 4 vCPUs (AMD EPYC).", "r²SCAN+D3 single point with band energies, 2 runs (20 atoms, 108 k-points, spin-polarised): 20 s (bands at 15 k-points) and 29 s (bands at 30 k-points) on 16 vCPUs (Intel Xeon).", "s-dftd3, D3 dispersion energies at several volumes (10 atoms): 1 s on 4 vCPUs (AMD EPYC).", "Together these used 26 vCPU-minutes."]}}